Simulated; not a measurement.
{"material": "BiTeCl (Te–Bi–Cl from the bottom) on BiTeCl (Cl–Bi–Te from the bottom), antiparallel", "series": ["One layer on BiTeCl (Cl–Bi–Te from the bottom), antiparallel, on a common lattice: the upper layer changes", "BiTeCl (Te–Bi–Cl from the bottom) on one layer, antiparallel, on a common lattice: the lower layer changes", "Bilayers of one compound, octahedral (T), in which one layer is the mirror image of the other: the compound changes"], "method": "Plane-wave PAW DFT in VASP, with static nuclei and a dipole correction, for a free-standing stack. It's relaxed in r²SCAN+rVV10 at 380 eV and 9×9 k-points, and again in each of rev-vdW-DF2, optB86b-vdW and LDA, on that method's own lattice. The lattice is the lone layer's. HSE06-D3(BJ) gives single points on the r²SCAN+rVV10 structures, at 350 eV and 6×6 k-points. Levels are generalised Kohn–Sham ones, on the mesh and the lines of symmetry, or for HSE06 on its mesh and at the main method's edges and valleys. Spin–orbit coupling is left out unless it's named, and starts with spin were tried in r²SCAN+rVV10. Each layer's type of structure is assumed, and it may never have been made in that form. The whole upper layer is shifted along the cell's long diagonal, and at each shift only its mean place in the plane is held. Each stacking keeps its symmetry, which in the hollows is threefold. Barriers and stresses are read from a Fourier series through those energies and slopes. Real bilayers switch by moving their walls, so the barrier gives no coercive field. The FFT grids are set by hand, so that compared runs share them, and VASP warns wherever one is under its accurate size.", "definitions": "In the eclipsed stacking the facing anions lie over each other, and the hollow ones are a third and two thirds of the cell's long diagonal from it. A stacking's letters are its planes' sites from the bottom, with capitals for the anions and a space between layers. Two layers are parallel if the sites run the same way from the first plane of each to its second. The binding energy is against the layers alone on the same lattice, per area of one interface, and a spacing is between the facing planes of atoms. The potential's step is the electrostatic potential in the vacuum above less that below, and so is positive where the dipole points up. An electron's vacuum level is that much higher below than above. The polarisation is the dipole per area, which is ε₀ times the step. The moved electrons are those that cross the middle of a gap as the layers are put together.", "known_errors": ["Against measurements, r²SCAN+rVV10's mean absolute error, as a share of their mean, is 16% for the steps of BN's and four dichalcogenides' parallel stacks of 2 to 6 layers (chiefly Wang et al., arXiv:2108.07659, and Cao et al., arXiv:2407.20303; 14 values, mostly too low; 18% in changes between like cases, with 13 of 16 the right way; mark met); 2.8% for a BN bilayer's steps up to 1.7 GPa (arXiv:2609.30491; 5 values, mostly too high; 13% in changes between like cases, with 10 of 10 the right way; mark met); 6% for the splittings at K between the layers of WSe₂ (2 values; 36% in changes between like cases, with 1 of 1 the right way; mark met); 7% for bilayers' shear modes (10 values, mostly too low; 29% in changes between like cases, with 4 of 4 the right way; mark met); 6% for their breathing modes (7 values, mostly too low; 48% in changes between like cases, with 5 of 5 the right way; mark met); 51% for a shear wall's width in WS₂ (Weston et al., arXiv:1911.12664, who don't define it; 1 value, too high; mark missed); 0.3% for hexagonal layers' lattice constants, against their bulk crystals' (11 values, mostly too high; 2.2% in changes between like cases, with 53 of 53 the right way; mark met); 1.6% for the distances between layers' middles, against their bulk crystals' (13 values, mostly too high; 3.4% in changes between like cases, with 67 of 67 the right way; mark met). The marks are our own, and were set beforehand.", "Barriers and binding energies weren't checked against measurements. In an early sample of these bilayers, the bridge's energy differs from the RPA's by 6% (40 cases, and 30% at worst) in r²SCAN+rVV10, and by 77% (40 cases, mostly above, and 124% at worst) in HSE06-D3(BJ). Neither the RPA nor HSE06-D3(BJ) has its own spacings, on which that energy depends steeply.", "The LDA has no long-range dispersion. Its binding energies in an early sample of bilayers differ from r²SCAN+rVV10's by 34% (144 cases, mostly below, and 50% at worst).", "In an early sample, Quantum ESPRESSO differs from VASP by 7% (47 cases, mostly below, and at worst −9.9 against +1.9 mV) in the step, and 11% (56 cases, mostly below, and 18% at worst) in the bridge's energy. Each such percentage is the sum of the differences' sizes over the sum of the values'. A later case can differ by more than the sample's worst.", "A Janus layer's own step differs between the codes through Quantum ESPRESSO's potentials, which were made for PBE. In one MoSSe layer its step is 11% under VASP's with PseudoDojo's and 5% over with SG15's, while harder potentials move VASP's by under 2%.", "Band edges and gaps weren't checked against measurements. These methods' gaps, HSE06's included, are usually under a free layer's quasiparticle gap.", "That coupling would move an edge on those atoms by tenths of an eV, and usually narrow the gap."], "layers_from_the_bottom": [{"layer": "BiTeCl (Cl–Bi–Te from the bottom)", "structure": "octahedral (T)", "r²SCAN+rVV10": {"own_lattice_constant_A": 4.247, "strain_percent": 0.0, "size_of_its_own_step_V": 0.98}}, {"layer": "BiTeCl (Te–Bi–Cl from the bottom)", "structure": "octahedral (T)", "r²SCAN+rVV10": {"own_lattice_constant_A": 4.247, "strain_percent": 0.0, "size_of_its_own_step_V": 0.98}}], "symmetry": "The two hollow stackings are each other's mirror images, with the same energy and opposite dipoles. So only the first is listed, and the bridge and the eclipsed stacking have no vertical dipole.", "lattice_constant_A": {"r²SCAN+rVV10": 4.247, "rev-vdW-DF2": 4.25, "optB86b-vdW": 4.236, "LDA": 4.183}, "binding_energy_in_the_lower_hollow_meV_per_A2": {"r²SCAN+rVV10": 14.64, "LDA": 13.08}, "stackings": {"first hollow": {"sites": "AcB CaB", "spacing_A": {"r²SCAN+rVV10": 3.319, "rev-vdW-DF2": 3.168, "optB86b-vdW": 3.167, "LDA": 2.985}, "potential's_step_mV": {"r²SCAN+rVV10": -31.2, "rev-vdW-DF2": -43.4, "optB86b-vdW": -42.2, "LDA": -54.7, "HSE06-D3(BJ)": -31.4}, "upward_force_left_on_the_upper_layer_eV_per_A_per_cell": {"HSE06-D3(BJ)": -0.15}, "electrons_moved_up_1e12_per_cm2": {"r²SCAN+rVV10": [1.2]}, "rise_of_the_mean_potential_at_the_atoms_between_the_layers_mV": {"r²SCAN+rVV10": -34.7, "rev-vdW-DF2": -44.9, "optB86b-vdW": -44.3, "LDA": -55.8, "HSE06": -35.2}, "shear_mode_of_rigid_layers_per_cm": {"r²SCAN+rVV10": 13.1, "optB86b-vdW": 14.4, "LDA": 16.5}, "breathing_mode_of_rigid_layers_per_cm": {"r²SCAN+rVV10": 23.1, "rev-vdW-DF2": 24.1, "optB86b-vdW": 24.2, "LDA": 27.8}, "gap_eV": {"r²SCAN+rVV10": 1.606, "rev-vdW-DF2": 1.282, "optB86b-vdW": 1.33, "LDA": 1.177, "HSE06": 1.881}, "valence_and_conduction_edges_against_the_vacuum_above_eV": {"r²SCAN+rVV10": [-6.65, -5.044], "rev-vdW-DF2": [-6.598, -5.316], "optB86b-vdW": [-6.555, -5.224], "LDA": [-6.398, -5.221], "HSE06": [-6.882, -5.001]}, "their_places": {"r²SCAN+rVV10": ["Γ, with 50% and 50% on the layers from the bottom", "Γ, with 54% and 46% on the layers from the bottom"], "HSE06": ["Γ, with 50% and 50% on the layers from the bottom", "Γ, with 54% and 46% on the layers from the bottom"]}}, "bridge": {"sites": "midway between the hollows", "energy_over_the_first_hollow_meV_per_cell": {"r²SCAN+rVV10": 21.21, "LDA": 29.79, "HSE06-D3(BJ)": 38.95}, "spacing_A": {"r²SCAN+rVV10": 3.472, "LDA": 3.155}, "upward_force_left_on_the_upper_layer_eV_per_A_per_cell": {"HSE06-D3(BJ)": -0.14}}, "eclipsed": {"sites": "AcB BcA", "energy_over_the_first_hollow_meV_per_cell": {"r²SCAN+rVV10": 96.81, "LDA": 114.46, "HSE06-D3(BJ)": 177.38}, "spacing_A": {"r²SCAN+rVV10": 4.142, "rev-vdW-DF2": 4.019, "optB86b-vdW": 4.008, "LDA": 3.898}, "upward_force_left_on_the_upper_layer_eV_per_A_per_cell": {"HSE06-D3(BJ)": -0.096}}}, "sliding_between_the_hollows": {"change_in_the_step_from_the_first_to_the_second_mV": {"r²SCAN+rVV10": 62.4, "rev-vdW-DF2": 86.7, "optB86b-vdW": 84.4, "LDA": 109.3, "HSE06-D3(BJ)": 62.7}, "half_the_change_in_polarisation_pC_per_m": {"r²SCAN+rVV10": 0.276, "rev-vdW-DF2": 0.384, "optB86b-vdW": 0.373, "LDA": 0.484, "HSE06-D3(BJ)": 0.278}, "methods_agree_on_that_change's_sign": "yes", "barrier_from_the_lower_hollow_meV_per_cell": {"r²SCAN+rVV10": 21.21, "LDA": 29.79}, "barrier_from_the_lower_hollow_meV_per_A2": {"r²SCAN+rVV10": 1.358, "LDA": 1.966}, "largest_shear_stress_out_of_the_lower_hollow_MPa": {"r²SCAN+rVV10": 281.0, "LDA": 422.0}}, "lone_wall_between_opposite_domains": {"model": "These are worked out from each method's sliding curve and the layer's stiffness, by the continuum Frenkel–Kontorova model of two flat sheets that share the strain, and not from a cell with a wall in it. A shear wall runs along the slip, and a tensile one across it. The width is the slip over its steepest gradient.", "layer's_C11_and_C12_N_per_m": {"r²SCAN+rVV10": [33.0, 8.3], "rev-vdW-DF2": [30.3, 7.5], "optB86b-vdW": [30.7, 7.8], "LDA": [32.0, 8.3]}, "shear_wall's_energy_eV_per_nm": {"r²SCAN+rVV10": 0.534, "optB86b-vdW": 0.56, "LDA": 0.626}, "shear_wall's_width_nm": {"r²SCAN+rVV10": 2.92, "optB86b-vdW": 2.57, "LDA": 2.34}, "tensile_wall's_energy_eV_per_nm": {"r²SCAN+rVV10": 0.873, "optB86b-vdW": 0.918, "LDA": 1.028}, "tensile_wall's_width_nm": {"r²SCAN+rVV10": 4.77, "optB86b-vdW": 4.21, "LDA": 3.85}}, "r²SCAN+rVV10_along_the_long_diagonal": {"shift_from_the_eclipsed_stacking_A": [0.0, 1.226, 2.452, 3.065, 3.678], "energy_meV_per_cell": [96.81, 63.8, 0.0, 12.35, 21.21], "spacing_A": [4.142, 3.813, 3.319, 3.406, 3.472], "potential's_step_mV": [0.0, -4.3, -31.2, -19.2, 0.0]}, "r²SCAN+rVV10_structure_in_the_first_hollow": {"cell_A": [[3.6778, -2.1234, 0.0], [3.6778, 2.1234, 0.0], [0.0, 0.0, 24.0]], "fractional_positions": {"Cl": "0.6667 0.6667 0.2895; 0.0000 0.0000 0.7105", "Bi": "0.3333 0.3333 0.3570; 0.6667 0.6667 0.6430", "Te": "0.0000 0.0000 0.4309; 0.3333 0.3333 0.5692"}}, "run_times": ["r²SCAN+rVV10 relaxation in VASP, 7 runs (3 to 6 atoms): 80 to 373 s each on 8 vCPUs (AMD EPYC, Intel Xeon).", "r²SCAN+rVV10 relaxation in VASP, 4 runs (6 atoms): 243 to 375 s each on 16 vCPUs (AMD EPYC, Intel Xeon).", "r²SCAN+rVV10 single point and bands in VASP (6 atoms): 163 s on 16 vCPUs (Intel Xeon).", "r²SCAN+rVV10 single points in VASP (6 atoms): 883 s on 8 vCPUs (AMD EPYC).", "rev-vdW-DF2 relaxation in VASP, 9 runs (3 to 6 atoms): 65 to 324 s each on 8 vCPUs (AMD EPYC).", "rev-vdW-DF2 single point and bands in VASP (6 atoms): 162 s on 8 vCPUs (AMD EPYC).", "rev-vdW-DF2 single point and bands with spin–orbit coupling in VASP (6 atoms): 497 s on 16 vCPUs (AMD EPYC).", "rev-vdW-DF2 single points in VASP (6 atoms): 229 s on 8 vCPUs (AMD EPYC).", "optB86b-vdW relaxation in VASP, 9 runs (3 to 6 atoms): 35 to 385 s each on 8 vCPUs (AMD EPYC, Intel Xeon).", "optB86b-vdW single point and bands in VASP (6 atoms): 159 s on 8 vCPUs (AMD EPYC).", "optB86b-vdW single points in VASP (6 atoms): 308 s on 8 vCPUs (AMD EPYC).", "LDA relaxation in VASP, 9 runs (3 to 6 atoms): 18 to 423 s each on 8 vCPUs (AMD EPYC, Intel Xeon).", "LDA single point and bands in VASP (6 atoms): 110 s on 8 vCPUs (AMD EPYC).", "LDA single points in VASP (6 atoms): 393 s on 8 vCPUs (AMD EPYC).", "HSE06-D3(BJ) single point in VASP, 3 runs (6 atoms): 192 to 532 s each on 32 vCPUs (AMD EPYC).", "r²SCAN+rVV10 single points with spin in VASP (6 atoms): 571 s on 8 vCPUs (AMD EPYC).", "r²SCAN+rVV10 single points of the layers, together and alone, in VASP (6 atoms): 530 s on 8 vCPUs (AMD EPYC)."]}